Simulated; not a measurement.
{"formula": "Sc2IrCuIn4", "space_group": "Amm2", "property": "plasma frequency and Fermi velocity", "method": {"name": "r²SCAN", "program": "The DFT code and BoltzTraP2 26.3.1", "known_error": "In our tests on 28 metals, its plasma frequencies missed the measured ones by 13% in the median and were mostly too high, most of all in the magnets Fe and FeSn, at 1.7 and 2.6 times the measured."}, "notes": ["BoltzTraP2 interpolated the bands from 228 irreducible k-points. The sums over the Fermi surface are at 300 K, without spin–orbit coupling. The plasma frequency is Drude's, unscreened. All electrons are taken to have one mean free path λ, which isn't calculated. Correlations that make electrons heavier are left out."], "structure": {"cell": {"a": 7.471, "b": 4.215, "c": 10.148}, "sites": [["Sc", "2a", 0, 0, 0], ["Sc", "2b", 0.5, 0, 0.1475], ["Ir", "2a", 0, 0, 0.2947], ["Cu", "2b", 0.5, 0, 0.8615], ["In", "4c", 0.2054, 0, 0.7133], ["In", "4c", 0.3043, 0, 0.439]], "relaxed_in": "r²SCAN", "starting_structure": "a calculated one from the Open Quantum Materials Database"}, "values": {"plasma_frequency_eV": 3.48, "rms_fermi_velocity_1e5_m_per_s": 4.86, "resistivity_times_mean_free_path_1e-16_ohm_m2": 21.2, "lowest_plasma_frequency_eV": 2.7, "highest_plasma_frequency_eV": 4.32, "resistivity_times_mean_free_path_along_best_axis_1e-16_ohm_m2": 14.1, "resistivity_times_mean_free_path_along_worst_axis_1e-16_ohm_m2": 33.5}, "ground_state": {"method": "r²SCAN", "program": "dft", "energy_above_hull_meV_per_atom": 51, "magnetic_order": "none"}, "notes_on_the_results": {"notes": ["The plasma frequency is 4.32 eV along b, 3.22 along c and 2.70 along a, with a root mean square of 3.48. On their own k-mesh, these sums have 0.39 states per eV and atom at the Fermi level.", "The resistivity times λ is 14.1 × 10⁻¹⁶ Ω m² along b, 24.3 along c and 33.5 along a, with a harmonic mean of 21.2."]}, "run_times": {"this_property": ["r²SCAN single point with band energies (8 atoms, 288 k-points, bands at 90 k-points): 76 s on 4 vCPUs (Intel Xeon).", "r²SCAN single point with band energies, 2 runs (8 atoms, 288 k-points): 26 s (bands at 228 k-points) and 43 s (bands at 320 k-points) on 16 vCPUs (Intel Xeon).", "BoltzTraP2, band interpolation and Boltzmann transport, 2 runs (8 atoms): 4 s (5 bands, 90 irreducible k-points) and 5 s (6 bands, 228 irreducible k-points) on 4 vCPUs (AMD EPYC).", "Together these used 24 vCPU-minutes."]}}